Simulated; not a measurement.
{"series": "On chlorinated monoclinic HfO₂(-111), with 9.2 Cl per nm², one Hf atom takes one acnac after another", "what_changes": "their number", "about": "These values are gathered from the members' own records, and the series may have further members that aren't given here. A pair of members is compared in the methods that have both. The methods disagree on it if two put it in opposite orders, each by more than any stated margin, and it's otherwise too close to tell if one is within that margin. Signs are counted likewise. A percentage is null where the mean size is within the margin. Agreement between methods doesn't show that they're right.", "quantities": [{"quantity": "the energy to take up the last ligand from its acid, in eV", "methods_and_checks": ["A model of a step in thermal atomic layer etching. Materials and reagents are varied systematically, so this pair needn't be a known or workable etch. Each value is the energy of its equation's right side less the left, so a large positive one is a very unfavourable step. What isn't in square brackets is a gas. Each gas is the one written molecule, though some would condense or form dimers, as those of Al and Ga do strongly. Plane-wave PAW DFT, with no zero-point terms. Learned potentials proposed the structures, r²SCAN+rVV10 converged them, and any other method is a single point on those. RPBE has no dispersion term, so can put a state that dispersion binds, as it does a large adsorbed molecule, far too high. This sort missed our check against the temperatures at which chlorosilanes and TiCl₄ begin to etch fluoride powders, which tests only an order. Over 17 cases, the energy of an atom's whole removal from one flat face in r²SCAN+rVV10 put 28 of 38 like pairs (74%) in the measured order, where the mark was 75% and chance gives 50%. Those cases rest on seven slabs, and no other ligand or sort of surface was tested. With two or more ligands on the atom, one search alone can miss a far lower form. "], "members": [{"member": "1", "note": "[surface] + Hacnac → [Hf with 1 acnac] + HCl. It starts from a rebuilt surface, 0.76 eV below the prepared one in r²SCAN+rVV10, in which the Hf atom has already come out onto the surface, 3.2 Å from its site, and has 5 Cl and 1 O as neighbours. Some O and Cl have also changed sites. acnac is 4-iminopent-2-en-2-olate. Its own record lists a doubt.", "r²SCAN+rVV10": -0.53, "HSE06-D3(BJ)": -0.49, "rev-vdW-DF2": -0.42, "RPBE": 0.2, "ωB97M-V": -0.68}, {"member": "2", "note": "[Hf with 1 acnac] + Hacnac → [Hf with 2 acnac] + HCl. It starts from a rebuilt surface, 0.76 eV below the prepared one in r²SCAN+rVV10, in which the Hf atom has already come out onto the surface, 3.2 Å from its site, and has 5 Cl and 1 O as neighbours. Some O and Cl have also changed sites. With 2 acnac, 1 of the surface's own O has changed site. That state's energy includes this, on which the methods can differ much. With 2 acnac, the Hf atom has moved 3.0 Å from its place in the rebuilt surface. acnac is 4-iminopent-2-en-2-olate. Its own record lists a doubt.", "r²SCAN+rVV10": -0.22, "HSE06-D3(BJ)": -0.28, "rev-vdW-DF2": -0.09, "RPBE": 1.34, "ωB97M-V": -0.39}, {"member": "3", "note": "[Hf with 2 acnac] + Hacnac → [Hf with 3 acnac] + HCl. It starts from a rebuilt surface, 0.76 eV below the prepared one in r²SCAN+rVV10, in which the Hf atom has already come out onto the surface, 3.2 Å from its site, and has 5 Cl and 1 O as neighbours. Some O and Cl have also changed sites. With 2 acnac, 1 of the surface's own O has changed site. That state's energy includes this, on which the methods can differ much. With 2 acnac, the Hf atom has moved 3.0 Å from its place in the rebuilt surface. With 3 acnac, 1 of the surface's own O has changed site. That state's energy includes this, on which the methods can differ much. With 3 acnac, the Hf atom has moved 2.9 Å from its place in the rebuilt surface. acnac is 4-iminopent-2-en-2-olate. Its own record lists a doubt.", "r²SCAN+rVV10": 0.32, "HSE06-D3(BJ)": 0.39, "rev-vdW-DF2": 0.37, "RPBE": 1.11, "ωB97M-V": 0.23}], "agreement": {"margin": 0.03, "all methods but RPBE": {"on_each_member's_sign": {"agree": 3, "disagree": 0}, "on_each_pair's_order": {"agree": 3, "disagree": 0}}, "all methods": {"on_each_member's_sign": {"agree": 1, "disagree": 2}, "on_each_pair's_order": {"agree": 2, "disagree": 1}}, "HSE06-D3(BJ) against r²SCAN+rVV10": {"on_each_member's_sign": {"agree": 3, "disagree": 0}, "on_each_pair's_order": {"agree": 3, "disagree": 0}, "mean_difference": 0.0167, "mean_absolute_difference_as_percent_of_the_mean_size": 15.9, "mean_absolute_difference_in_changes_between_members_as_percent_of_their_mean_size": 15.3}, "rev-vdW-DF2 against r²SCAN+rVV10": {"on_each_member's_sign": {"agree": 3, "disagree": 0}, "on_each_pair's_order": {"agree": 3, "disagree": 0}, "mean_difference": 0.0967, "mean_absolute_difference_as_percent_of_the_mean_size": 27.1, "mean_absolute_difference_in_changes_between_members_as_percent_of_their_mean_size": 9.4}, "ωB97M-V against r²SCAN+rVV10": {"on_each_member's_sign": {"agree": 3, "disagree": 0}, "on_each_pair's_order": {"agree": 3, "disagree": 0}, "mean_difference": -0.137, "mean_absolute_difference_as_percent_of_the_mean_size": 38.3, "mean_absolute_difference_in_changes_between_members_as_percent_of_their_mean_size": 9.4}, "RPBE against r²SCAN+rVV10": {"on_each_member's_sign": {"agree": 1, "disagree": 2}, "on_each_pair's_order": {"agree": 2, "disagree": 1}, "mean_difference": 1.03, "mean_absolute_difference_as_percent_of_the_mean_size": 287.9, "mean_absolute_difference_in_changes_between_members_as_percent_of_their_mean_size": 97.6}}}, {"quantity": "the energy for the atom to leave with its ligands, in eV", "methods_and_checks": ["A model of a step in thermal atomic layer etching. Materials and reagents are varied systematically, so this pair needn't be a known or workable etch. Each value is the energy of its equation's right side less the left, so a large positive one is a very unfavourable step. What isn't in square brackets is a gas. Each gas is the one written molecule, though some would condense or form dimers, as those of Al and Ga do strongly. Plane-wave PAW DFT, with no zero-point terms. Learned potentials proposed the structures, r²SCAN+rVV10 converged them, and any other method is a single point on those. RPBE has no dispersion term, so can put a state that dispersion binds, as it does a large adsorbed molecule, far too high. This sort missed our check against the temperatures at which chlorosilanes and TiCl₄ begin to etch fluoride powders, which tests only an order. Over 17 cases, the energy of an atom's whole removal from one flat face in r²SCAN+rVV10 put 28 of 38 like pairs (74%) in the measured order, where the mark was 75% and chance gives 50%. Those cases rest on seven slabs, and no other ligand or sort of surface was tested. With two or more ligands on the atom, one search alone can miss a far lower form. "], "members": [{"member": "1", "note": "[Hf with 1 acnac] → [vacancy] + HfCl₃(acnac). It starts from a rebuilt surface, 0.76 eV below the prepared one in r²SCAN+rVV10, in which the Hf atom has already come out onto the surface, 3.2 Å from its site, and has 5 Cl and 1 O as neighbours. Some O and Cl have also changed sites. Around the vacancy, 1 of the surface's own O has changed site. That state's energy includes this, on which the methods can differ much. Its own record lists a doubt.", "r²SCAN+rVV10": 2.35, "HSE06-D3(BJ)": 2.6, "rev-vdW-DF2": 1.91, "ωB97M-V": 2.68}, {"member": "2", "note": "[Hf with 2 acnac] → [vacancy] + HfCl₂(acnac)₂. It starts from a rebuilt surface, 0.76 eV below the prepared one in r²SCAN+rVV10, in which the Hf atom has already come out onto the surface, 3.2 Å from its site, and has 5 Cl and 1 O as neighbours. Some O and Cl have also changed sites. With 2 acnac, 1 of the surface's own O has changed site. That state's energy includes this, on which the methods can differ much. With 2 acnac, the Hf atom has moved 3.0 Å from its place in the rebuilt surface. Around the vacancy, 1 of the surface's own O has changed site. That state's energy includes this, on which the methods can differ much. Its own record lists a doubt.", "r²SCAN+rVV10": 2.32, "HSE06-D3(BJ)": 2.68, "rev-vdW-DF2": 1.82, "RPBE": -1.49, "ωB97M-V": 2.72}, {"member": "3", "note": "[Hf with 3 acnac] → [vacancy] + HfCl(acnac)₃. It starts from a rebuilt surface, 0.76 eV below the prepared one in r²SCAN+rVV10, in which the Hf atom has already come out onto the surface, 3.2 Å from its site, and has 5 Cl and 1 O as neighbours. Some O and Cl have also changed sites. With 3 acnac, 1 of the surface's own O has changed site. That state's energy includes this, on which the methods can differ much. With 3 acnac, the Hf atom has moved 2.9 Å from its place in the rebuilt surface. Around the vacancy, 1 of the surface's own O has changed site. That state's energy includes this, on which the methods can differ much. Its own record lists a doubt.", "r²SCAN+rVV10": 2.3, "HSE06-D3(BJ)": 2.66, "rev-vdW-DF2": 1.77, "RPBE": -1.84, "ωB97M-V": 2.7}]}, {"quantity": "the energy of the whole removal from this site, in eV", "methods_and_checks": ["A model of a step in thermal atomic layer etching. Materials and reagents are varied systematically, so this pair needn't be a known or workable etch. Each value is the energy of its equation's right side less the left, so a large positive one is a very unfavourable step. What isn't in square brackets is a gas. Each gas is the one written molecule, though some would condense or form dimers, as those of Al and Ga do strongly. Plane-wave PAW DFT, with no zero-point terms. Learned potentials proposed the structures, r²SCAN+rVV10 converged them, and any other method is a single point on those. RPBE has no dispersion term, so can put a state that dispersion binds, as it does a large adsorbed molecule, far too high. This sort missed our check against the temperatures at which chlorosilanes and TiCl₄ begin to etch fluoride powders, which tests only an order. Over 17 cases, the energy of an atom's whole removal from one flat face in r²SCAN+rVV10 put 28 of 38 like pairs (74%) in the measured order, where the mark was 75% and chance gives 50%. Those cases rest on seven slabs, and no other ligand or sort of surface was tested. With two or more ligands on the atom, one search alone can miss a far lower form. "], "members": [{"member": "1", "note": "[surface] + Hacnac → [vacancy] + HfCl₃(acnac) + HCl. It starts from a rebuilt surface, 0.76 eV below the prepared one in r²SCAN+rVV10, in which the Hf atom has already come out onto the surface, 3.2 Å from its site, and has 5 Cl and 1 O as neighbours. Some O and Cl have also changed sites. Around the vacancy, 1 of the surface's own O has changed site. That state's energy includes this, on which the methods can differ much. Its own record lists a doubt.", "r²SCAN+rVV10": 1.82, "HSE06-D3(BJ)": 2.11, "rev-vdW-DF2": 1.49, "RPBE": -0.06, "ωB97M-V": 2.0}, {"member": "2", "note": "[surface] + 2 Hacnac → [vacancy] + HfCl₂(acnac)₂ + 2 HCl. It starts from a rebuilt surface, 0.76 eV below the prepared one in r²SCAN+rVV10, in which the Hf atom has already come out onto the surface, 3.2 Å from its site, and has 5 Cl and 1 O as neighbours. Some O and Cl have also changed sites. Around the vacancy, 1 of the surface's own O has changed site. That state's energy includes this, on which the methods can differ much. Its own record lists a doubt.", "r²SCAN+rVV10": 1.57, "HSE06-D3(BJ)": 1.91, "rev-vdW-DF2": 1.31, "RPBE": 0.05, "ωB97M-V": 1.64}, {"member": "3", "note": "[surface] + 3 Hacnac → [vacancy] + HfCl(acnac)₃ + 3 HCl. It starts from a rebuilt surface, 0.76 eV below the prepared one in r²SCAN+rVV10, in which the Hf atom has already come out onto the surface, 3.2 Å from its site, and has 5 Cl and 1 O as neighbours. Some O and Cl have also changed sites. Around the vacancy, 1 of the surface's own O has changed site. That state's energy includes this, on which the methods can differ much. Its own record lists a doubt.", "r²SCAN+rVV10": 1.87, "HSE06-D3(BJ)": 2.28, "rev-vdW-DF2": 1.63, "ωB97M-V": 1.86}]}]}